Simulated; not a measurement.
{"formula": "BaNiNpSe3", "space_group": "Cmcm", "property": "band gap", "method": {"name": "HSE06, without phonons or spin–orbit coupling", "program": "The DFT code, with its own PAW data", "known_error": "We have no test on such magnets, and in our tests on four magnetic dioxides of actinides HSE06 missed the measured gap by 0.3 eV on average."}, "notes": ["HSE06 can open a false gap in a magnetic chalcogenide, pnictide or intermetallic compound of V, Cr, Fe, Co or Ni that is really a metal, or make a real gap far too wide: in one of our tests three times the measured one.", "HSE06 with spin–orbit coupling isn't set up here for magnets.", "Spin–orbit coupling, which is left out, splits a partly filled f shell, and may change this gap markedly.", "The remaining notes are on the crystal's structure and ground state.", "A partly filled 5f shell has several states in r²SCAN, and a calculation can end in one that is up to 0.1 eV per atom above the lowest, with another gap and another ranking of the magnetic orders. In our tests, r²SCAN's volumes for metals with moments on uranium, plutonium or americium ran from 6% too small to 15% too large.", "The ground state's moments on neptunium are the spins alone, without the orbital moments that spin–orbit coupling brings. The real moments on neptunium, and their order, may be quite different, and in many such metals they vanish.", "DFT can miss strong correlation in the 5f bands of neptunium, so the real states at the Fermi level may be quite different.", "Without a U, r²SCAN+rVV10 can turn an insulating sulfide or selenide with moments into a metal, as r²SCAN did GaV₄S₈ in our tests, though most such metals had no gap in HSE06 either.", "r²SCAN+rVV10 can give a metal moments that are too large, or that the real one lacks, and can choose the wrong order."], "caution": "The crystal's structure or ground state is in some doubt; see the notes after the results.", "values": {"band_gap_eV": 0.37, "gap_type": null, "least_direct_gap_eV": null, "band_gap_with_spin_orbit_eV": null}, "structure": {"cell": {"a": 4.125, "b": 13.838, "c": 10.701}, "sites": [["Ba", "4c", 0, 0.2589, 0.25], ["Ni", "4c", 0, 0.5339, 0.25], ["Np", "4a", 0, 0, 0], ["Se", "4c", 0, 0.9384, 0.25], ["Se", "8f", 0, 0.3627, 0.5678]], "relaxed_in": "r²SCAN+rVV10", "starting_structure": "a calculated one from the Alexandria database"}, "ground_state": {"method": "r²SCAN+rVV10", "program": "dft", "energy_above_hull_meV_per_atom": null, "band_gap_eV": 0.0, "band_gap_with_spin_orbit_eV": 0.0, "magnetic_order": "ferrimagnetic", "kind_of_order_is_decided_in_this_method": false}, "notes_on_the_results": {"notes": ["By itself the majority spin has a gap of 0.37 eV, and the minority spin one of 1.80.", "The band edges were sought over the whole zone, but the least direct gap wasn't.", "HSE06's state is the lowest that the DFT code found in a search among other orbitals, spin states and valences, in the ground state's cell and magnetic order.", "It lies 39 meV per atom below the state that HSE06 reaches without a search, which has no gap.", "The search can miss a lower state, and doesn't try orders of the charges or orbitals that need a larger cell.", "The gap is from a k-mesh of 81 points, and changes by under 1% on one of 192.", "The remaining notes are on the crystal's structure and ground state.", "The magnetic order is undecided, since the lowest states are too close to rank with confidence."]}, "run_times": {"this_property": ["HSE06 single point (12 atoms, 81 k-points, spin-polarised): 7.0 min on 16 vCPUs (Intel Xeon).", "HSE06 search for a lower state of the electrons (12 atoms, 81 k-points, spin-polarised): 60 min on 16 vCPUs (Intel Xeon).", "HSE06 single point with a search for the band edges (12 atoms, 81 k-points, spin-polarised): 70 s on 16 vCPUs (Intel Xeon).", "HSE06 single point with a search for the band edges, on a denser k-mesh (12 atoms, 192 k-points, spin-polarised): 2.2 min on 16 vCPUs (Intel Xeon).", "Together these used 19 vCPU-hours."]}}